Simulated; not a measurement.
{"formula": "Na2AgRhO4", "space_group": "P2/m", "property": "band gap", "method": {"name": "HSE06, without phonons or spin–orbit coupling", "program": "dft", "known_error": "In our tests HSE06 left no gap in two magnets that are measured to have one of about 1 eV or more."}, "notes": ["The calculation keeps the crystal's symmetry, so it could miss a gap that needs orbitals or charges to order, or atoms to pair.", "Spin–orbit coupling, which is left out, can open a gap in a partly filled 4d or 5d shell.", "An atomic sphere holds only a third to three quarters of a 4d or 5d ion's spin.", "The remaining notes are on the crystal's structure and ground state.", "Without a U, r²SCAN can turn an insulating oxide or halide with moments into a metal.", "r²SCAN can give a metal moments that are too large, or that the real one lacks, and can choose the wrong order."], "caution": "The crystal's structure or ground state is in some doubt; see the notes after the results.", "structure": {"cell": {"a": 5.707, "b": 3.096, "c": 6.091, "beta": 117.74}, "sites": [["Na", "1a", 0, 0, 0], ["Na", "1h", 0.5, 0.5, 0.5], ["Ag", "1c", 0, 0, 0.5], ["Rh", "1e", 0.5, 0.5, 0], ["O", "2m", 0.4574, 0, 0.1937], ["O", "2n", 0.1106, 0.5, 0.7712]], "relaxed_in": "r²SCAN", "starting_structure": "a calculated one from the Alexandria database"}, "values": {"band_gap_eV": 0.0, "sizes_of_the_largest_moments_within_atomic_spheres_μB": {"Rh": 0.46, "Ag": 0.34, "O": 0.21}}, "ground_state": {"method": "r²SCAN", "program": "dft", "energy_above_hull_meV_per_atom": 27, "band_gap_eV": 0.0, "magnetic_order": "antiferromagnetic", "kind_of_order_is_decided_in_this_method": false}, "notes_on_the_results": {"notes": ["The remaining notes are on the crystal's structure and ground state.", "The magnetic order is undecided, since the lowest states are too close to rank with confidence.", "The ground state leaves out spin–orbit coupling, which is strong on Rh, and can change or remove the moments, and with them the order and any gap."]}, "run_times": {"this_property": ["HSE06 single point with band energies, 2 runs (16 atoms, 72 k-points, bands at 10 k-points, spin-polarised): 34 to 69 s each on 16 vCPUs.", "PBEsol+U single point, 5 runs (16 atoms, 18 k-points, spin-polarised): 5 to 10 s each on 4 vCPUs, summing to 42 s.", "PBEsol+U search for the lowest filling of the orbitals (16 atoms, 18 k-points, spin-polarised, light settings): 31 s on 4 vCPUs (AMD EPYC).", "PBEsol+U single point (16 atoms, 18 k-points, spin-polarised): 10 s on 4 vCPUs (AMD EPYC).", "Together these used 33 vCPU-minutes."]}}